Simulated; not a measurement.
{"formula": "BaAg2Bi2", "space_group": "P4/nmm", "property": "electric field gradients and quadrupole couplings", "method": {"name": "r²SCAN+rVV10", "program": "dft", "known_error": "In our tests on 74 crystals, 83 quadrupole couplings of various elements lay typically 10% from the measured ones, and within 25% four times in five, though small ones can be far off."}, "notes": ["The gradients are for atoms at rest. Vzz is the tensor's principal value of largest size. A coupling is the size of eQVzz/h, for the isotope's tabulated quadrupole moment Q (Stone, IAEA, INDC(NDS)-0833, 2021, and for Bi arXiv:2503.19488). A site's number counts its element's sites in the structure's order. The gradients are calculated with harder PAW data than usual, which can change the gradients at elements other than Bi by about a tenth.", "Spin–orbit coupling is left out, which can move the gradients at and beside Bi. In our tests it moved some heavy elements' by next to nothing, and Bi's in Bi₂Se₃ by over half."], "caution": "Some of these results are doubtful; see the notes after them.", "values": {"sites": {"Ba": {"Vzz_1e21_V_per_m2": 2.53, "asymmetry": 0.0, "isotope": "137Ba", "quadrupole_coupling_size_MHz": 14.4, "highest_NQR_line_MHz": 7.21}, "Ag1": {"Vzz_1e21_V_per_m2": -0.96, "asymmetry": 0.0}, "Ag2": {"Vzz_1e21_V_per_m2": -5.47, "asymmetry": 0.0}, "Bi1": {"Vzz_1e21_V_per_m2": -60.3, "asymmetry": 0.0, "Vzz_axis": "along c", "isotope": "209Bi", "quadrupole_coupling_size_MHz": 615, "highest_NQR_line_MHz": 103}, "Bi2": {"Vzz_1e21_V_per_m2": 7.34, "asymmetry": 0.0, "Vzz_axis": "along c (towards a neighbouring Ag)", "isotope": "209Bi", "quadrupole_coupling_size_MHz": 74.9, "highest_NQR_line_MHz": 12.5}}}, "structure": {"origin_choice": 2, "cell": {"a": 4.889, "c": 12.046}, "sites": [["Ba", "2c", 0.25, 0.25, 0.2379], ["Ag", "2a", 0.75, 0.25, 0], ["Ag", "2c", 0.25, 0.25, 0.6375], ["Bi", "2b", 0.75, 0.25, 0.5], ["Bi", "2c", 0.25, 0.25, 0.8685]], "relaxed_in": "r²SCAN+rVV10", "starting_structure": "a calculated one from the Open Quantum Materials Database"}, "ground_state": {"method": "r²SCAN+rVV10", "program": "dft", "energy_above_hull_meV_per_atom": 18, "magnetic_order": "none"}, "notes_on_the_results": {"notes": ["By Löwdin's projections, Bi1's p orbital along the axis of Vzz holds 1.39 electrons, and the two across it 1.06 each on average; Bi2's p orbital along the axis of Vzz holds 1.31 electrons, and the two across it 1.32 each on average. These counts move charge from anions to cations, so they compare only between sites with like neighbours, and to about 0.03 electron. In our tests such counts followed large changes of a gradient, but not always those of about 10%.", "At Ba, Ag1 and Ag2, a coarser mesh of k-points may change the gradient by up to a quarter, or by 0.04 × 10²¹ V/m² where it is small.", "The remaining notes are on the crystal's structure and ground state.", "Learned potentials relaxed some other structures of this formula and put them higher, and DFT didn't calculate them, so one may still be lower."]}, "run_times": {"this_property": ["r²SCAN+rVV10 single point with electric field gradients, 2 runs (10 atoms, 800 eV cutoff): 21 s (648 k-points) and 59 s (1,440 k-points) on 16 vCPUs (AMD EPYC).", "r²SCAN+rVV10 single point (10 atoms, 294 k-points): 23 s on 4 vCPUs (AMD EPYC).", "Together these used 23 vCPU-minutes."]}}